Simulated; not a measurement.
{"formula": "Rb3Li2VF9", "space_group": "C2/m", "property": "electric field gradients and quadrupole couplings", "method": {"name": "r²SCAN+U (U = 1 eV on V)", "program": "dft", "known_error": "In our tests on 74 crystals, none a known magnet or with a U, 83 quadrupole couplings lay typically 10% from the measured ones, but small ones can be far off, and in four salts with nearly degenerate d orbitals Fe's Mössbauer splittings were mostly 1.6 to 3 times too large."}, "notes": ["The gradients are for atoms at rest. Vzz is the tensor's principal value of largest size. A coupling is the size of eQVzz/h, for the isotope's tabulated quadrupole moment Q (Stone, IAEA, INDC(NDS)-0833, 2021). A site's number counts its element's sites in the structure's order.", "The gradients are those of the magnetic state, whose order, uneven filling of the orbitals or slight distortion can give a site a gradient or an asymmetry that the structure's symmetry forbids. Where it makes a site's atoms differ, the largest is given. An NQR line leaves out the hyperfine field of that order, which would split it.", "The remaining notes are on the crystal's structure and ground state.", "In our tests on five chlorides and bromides, the gap in r²SCAN with a U was up to 1.5 eV too narrow. We have tested no fluoride, whose gap may be several eV too narrow.", "r²SCAN+U can choose the wrong magnetic order, or give one to a crystal that really has none.", "A U can give moments to a compound with one d electron that really has none, as it does the metal SrVO₃, and VO₂, whose ions really pair.", "With a U, an order of the d orbitals can distort a crystal far more than it really does."], "caution": "The crystal's structure or ground state is in some doubt; see the notes after the results.", "values": {"sites": {"Rb1": {"Vzz_1e21_V_per_m2": 4.96, "asymmetry": 0.03, "isotope": "87Rb", "quadrupole_coupling_size_MHz": 16.0, "highest_NQR_line_MHz": 8.0}, "Rb2": {"Vzz_1e21_V_per_m2": -1.02, "asymmetry": 0.26, "isotope": "87Rb", "quadrupole_coupling_size_MHz": 3.29, "highest_NQR_line_MHz": 1.66}, "Li": {"Vzz_1e21_V_per_m2": 0.25, "asymmetry": 0.01, "isotope": "7Li", "quadrupole_coupling_size_MHz": 0.243, "highest_NQR_line_MHz": 0.122}, "V": {"Vzz_1e21_V_per_m2": 11.2, "asymmetry": 0.1, "Vzz_axis": "along b", "isotope": "51V", "quadrupole_coupling_size_MHz": 14.1, "highest_NQR_line_MHz": 3.02}, "F1": {"Vzz_1e21_V_per_m2": 1.7, "asymmetry": 0.34}, "F2": {"Vzz_1e21_V_per_m2": 1.62, "asymmetry": 0.39}, "F3": {"Vzz_1e21_V_per_m2": 7.3, "asymmetry": 0.61}, "F4": {"Vzz_1e21_V_per_m2": 6.65, "asymmetry": 0.33}}}, "structure": {"cell": {"a": 10.197, "b": 5.862, "c": 7.415, "beta": 90.76}, "sites": [["Rb", "2a", 0, 0, 0], ["Rb", "4i", 0.3317, 0, 0.6872], ["Li", "4i", 0.3339, 0, 0.0947], ["V", "2c", 0, 0, 0.5], ["F", "2b", 0, 0.5, 0], ["F", "4e", 0.25, 0.25, 0], ["F", "4i", 0.15, 0, 0.3579], ["F", "8j", 0.0728, 0.2257, 0.6421]], "relaxed_in": "r²SCAN+U (U = 1 eV on V)", "starting_structure": "a calculated one from the Alexandria database"}, "ground_state": {"method": "r²SCAN+U", "program": "dft", "energy_above_hull_meV_per_atom": 21, "magnetic_order": "ferromagnetic", "kind_of_order_is_decided_in_this_method": false}, "notes_on_the_results": {"notes": ["By Löwdin's projections, V's d orbitals hold 2.95 electrons, and dxy + dx²−y² − (dxz + dyz)/2 − dz² is +0.68, with z along the axis of Vzz. These counts move charge from anions to cations, so they compare only between sites with like neighbours, and to about 0.03 electron. A positive imbalance makes Vzz more positive, but uneven p orbitals, which aren't counted, often outweigh it.", "The remaining notes are on the crystal's structure and ground state.", "The crystal's relaxation began in space group P-3m1 with 15 atoms in the primitive cell, and didn't keep that symmetry.", "The magnetic order is undecided, since the lowest states are too close to rank with confidence.", "The electrons with a U may settle in several states, and this is the lowest that a search found in this cell."]}, "run_times": {"this_property": ["r²SCAN+U single point with electric field gradients (15 atoms, 196 k-points, spin-polarised): 25 s on 16 vCPUs (Intel Xeon).", "r²SCAN+U single point (15 atoms, 196 k-points, spin-polarised): 26 s on 16 vCPUs (Intel Xeon).", "Together these used 14 vCPU-minutes."]}}